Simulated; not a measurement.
{"material": "In₀.₁₂₅Al₀.₁₈₇₅Ga₀.₆₈₇₅N/In₀.₁₈₇₅Al₀.₀₆₂₅Ga₀.₇₅N on ZnO(0001)", "family": "junctions of wurtzite nitrides and oxides", "design": {"substrate": "ZnO", "face": "0001", "first": "In0.125Al0.1875Ga0.6875N", "second": "In0.1875Al0.0625Ga0.75N"}, "junction": "In₀.₁₂₅Al₀.₁₈₇₅Ga₀.₆₈₇₅N/In₀.₁₈₇₅Al₀.₀₆₂₅Ga₀.₇₅N on ZnO(0001)", "substrate": "ZnO", "face": "0001", "method": "VASP 6.6.1, with our DFT code for larger cells. Each layer is strained to the substrate's lattice and relaxed in r²SCAN+rVV10. Its band edges are HSE06's, plus the shift that spin–orbit coupling gives the valence edge in r²SCAN. A superlattice of the two, relaxed in r²SCAN, lines them up. An alloy's conduction edge is the centre of its lowest unfolded valley. For the first layer, our DFT code then relaxed the small cell and several random ones of 256 atoms in r²SCAN+rVV10, under the same strain, and calculated their levels in HSE06. The random cells' mean edges take the place of the small cell's. They are lined up with that cell by the mean potential at their atoms. The two programs' energies are matched at the small cell's highest filled and lowest empty levels, and our DFT code's unfolded weights are scaled to match VASP's in the small cell. The superlattice, the spin–orbit shift and the structures that are shown are the small cell's.", "check_against_measurements": {"summary": "Against ten measured wurtzite junctions, all with GaN or ZnO as one side, changes in the barrier for holes were worse than predicting none. That comes from ScAlN on GaN, which missed a second-hand value (Jin et al., 2020, as quoted by Lonergan et al., 2026) by 0.79 eV. Our DFT code gives the same barrier within 0.01, and the cause is unchecked. Scandium was left out of these rules after that was seen. The other nine missed by 0.07 on average, where their measured barriers average only 0.11 and none is over 0.25, so they miss the bar too. Of four barriers for electrons, two came out at about half the measured value, and one at over twice it. Larger barriers are unchecked, and the gaps weren't scored.", "properties": {"barrier for electrons": {"bar": "missed, with only four measured junctions against the six needed, which were 0.18 eV off on barriers that average 0.33", "least_change_taken_as_resolved": "0.35 eV"}, "barrier for holes": {"bar": "missed, with an error in a change of 0.25 eV, or 0.09 without one junction with scandium, where predicting no change has 0.17 and the bar is half of that", "least_change_taken_as_resolved": "0.35 eV"}}, "failed": {"barrier for holes, counting one junction with scandium, which was then left out of the family": "an error in a change of 0.25 eV, against a bar of 0.09 and 0.17 for predicting no change"}}, "limits": "The atoms are at rest and the interfaces abrupt. Each layer is taken as coherent and uniform, whether or not it could be grown so. This method's gaps are mostly too small, by up to about 0.3 eV in cubic III–V compounds, 0.5 in cubic II–VI ones and 0.9 in ZnO, so it can close a narrow gap that is really open. On this polar face the layers' polarisation gives them fields. The barriers are the steps at the interfaces, without those. In the first layer, the small cell lines indium up in a chain, which tends to lift and split its top valence levels. That is why the edges are from larger cells. The splitting and the structures that are shown, the superlattice's too, have the chain, and aren't the random alloy's. The random cells' standard errors are only from the scatter between them, and their edges aren't known to have converged with their size. The alloy of the second layer has only its small cell. An alloy's small cell can split its top valence bands without any strain, which lifts its valence edge. The small cell also mixes the valleys, so the conduction edge can lie 0.3 eV or more above the cell's lowest level, and is then uncertain by about 0.1. The line-up is the mean over two cuts of the alloy's cell, of which the first is shown. The check against measurements was made without the larger cells, so it doesn't test that step.", "definition": "A barrier is the step in energy that a carrier meets in passing from the first layer into the second, as the mean of the superlattice's two interfaces. For electrons it is the second layer's conduction edge less the first's, and for holes the first layer's valence edge less the second's.", "barriers_eV": {"HSE06": {"electrons": -0.24, "holes": -0.148}, "HSE06 with spin–orbit coupling": {"electrons": -0.24, "holes": -0.145}}, "alignment_as_calculated": "of type I, with both carriers in the second layer, though its smaller barrier is near enough to zero for the method's error to change the type", "fields_along_0001_in_the_superlattices_layers_MV_per_cm": [0.6, -0.7], "first_layer": {"material": "In0.125Al0.1875Ga0.6875N", "cell": "one special quasirandom structure of 32 atoms, and 6 random cells of 256 for its edges", "unstrained_a_by_Vegards_law_A": 3.212, "mean_strain_in_plane_percent": 0.5, "strain_along_growth_axis_percent": -0.05, "mean_tensile_stress_in_plane_GPa": 2.3, "mean_bond_lengths_A": {"Al–N": 1.911, "Ga–N": 1.963, "In–N": 2.101}, "band_gap_eV": {"HSE06": 3.002, "HSE06 with spin–orbit coupling": 3.003}, "standard_errors_of_the_random_cells_mean_eV": {"valence_edge": 0.013, "conduction_edge": 0.005, "gap": 0.017}, "small_cells_HSE06_valleys_above_its_own_conduction_edge_eV": {"Γ": [0.0], "U": [2.25, 2.24, 2.24], "M": [3.09, 3.07, 3.08], "K": [3.17]}, "small_cells_r2SCAN_splitting_of_top_two_valence_bands_by_strain_and_its_low_symmetry_eV": 0.151, "small_cells_own_highest_level_above_the_valence_edge_eV": 0.098, "structure_before_relaxing": {"cell_A": [[6.456, 0.0, 0.0], [-3.228, 5.591, 0.0], [0.0, 0.0, 10.385]], "symbols": ["Ga", "N", "Ga", "N", "Al", "N", "Ga", "N", "Ga", "N", "Ga", "N", "Ga", "N", "Al", "N", "Ga", "N", "Ga", "N", "In", "N", "Ga", "N", "Al", "N", "Ga", "N", "In", "N", "Ga", "N"], "positions_A": [[0.0, 1.864, 1.298], [0.0, 1.864, 3.245], [1.614, 0.932, 3.894], [1.614, 0.932, 0.649], [0.0, 1.864, 6.491], [0.0, 1.864, 8.438], [1.614, 0.932, 9.087], [1.614, 0.932, 5.842], [-1.614, 4.659, 1.298], [-1.614, 4.659, 3.245], [0.0, 3.727, 3.894], [0.0, 3.727, 0.649], [-1.614, 4.659, 6.491], [-1.614, 4.659, 8.438], [0.0, 3.727, 9.087], [0.0, 3.727, 5.842], [3.228, 1.864, 1.298], [3.228, 1.864, 3.245], [4.842, 0.932, 3.894], [4.842, 0.932, 0.649], [3.228, 1.864, 6.491], [3.228, 1.864, 8.438], [4.842, 0.932, 9.087], [4.842, 0.932, 5.842], [1.614, 4.659, 1.298], [1.614, 4.659, 3.245], [3.228, 3.727, 3.894], [3.228, 3.727, 0.649], [1.614, 4.659, 6.491], [1.614, 4.659, 8.438], [3.228, 3.727, 9.087], [3.228, 3.727, 5.842]]}, "structure_after_relaxing": {"cell_A": [[6.456, 0.0, 0.0], [-3.228, 5.591, 0.0], [0.0, 0.0, 10.411]], "symbols": ["Ga", "N", "Ga", "N", "Al", "N", "Ga", "N", "Ga", "N", "Ga", "N", "Ga", "N", "Al", "N", "Ga", "N", "Ga", "N", "In", "N", "Ga", "N", "Al", "N", "Ga", "N", "In", "N", "Ga", "N"], "positions_A": [[0.004, 1.872, 1.287], [0.01, 1.871, 3.222], [1.591, 0.922, 3.879], [1.602, 0.927, 0.66], [-0.008, 1.864, 6.484], [-0.006, 1.907, 8.432], [1.594, 0.927, 9.12], [1.483, 0.899, 5.844], [-1.601, 4.66, 1.286], [-1.598, 4.667, 3.227], [-0.013, 3.716, 3.868], [0.025, 3.738, 0.628], [-1.613, 4.654, 6.491], [-1.58, 4.634, 8.49], [-0.009, 3.715, 9.134], [-0.09, 3.632, 5.827], [3.22, 1.856, 1.296], [3.216, 1.853, 3.26], [4.86, 0.932, 3.829], [4.849, 0.895, 0.721], [3.237, 1.867, 6.501], [3.235, 1.869, 8.634], [4.862, 0.941, 9.181], [4.984, 1.006, 5.758], [1.598, 4.652, 1.281], [1.594, 4.652, 3.192], [3.235, 3.743, 3.811], [3.199, 3.75, 0.732], [1.614, 4.662, 6.518], [1.582, 4.641, 8.652], [3.24, 3.739, 9.192], [3.33, 3.795, 5.73]]}}, "second_layer": {"material": "In0.1875Al0.0625Ga0.75N", "cell": "one special quasirandom structure of 32 atoms", "unstrained_a_by_Vegards_law_A": 3.245, "mean_strain_in_plane_percent": -0.52, "strain_along_growth_axis_percent": 0.31, "mean_tensile_stress_in_plane_GPa": -2.2, "mean_bond_lengths_A": {"Al–N": 1.905, "Ga–N": 1.957, "In–N": 2.102}, "band_gap_eV": {"HSE06": 2.615, "HSE06 with spin–orbit coupling": 2.619}, "HSE06_valleys_above_conduction_edge_eV": {"Γ": [0.0], "U": [2.42, 2.43, 2.44], "K": [3.44], "M": [3.45, 3.45, 3.51]}, "r2SCAN_splitting_of_top_two_valence_bands_by_strain_and_the_cells_low_symmetry_eV": 0.025, "structure_before_relaxing": {"cell_A": [[6.456, 0.0, 0.0], [-3.228, 5.591, 0.0], [0.0, 0.0, 10.569]], "symbols": ["In", "N", "Ga", "N", "Ga", "N", "Ga", "N", "Al", "N", "Ga", "N", "Ga", "N", "Ga", "N", "Ga", "N", "Ga", "N", "Ga", "N", "In", "N", "Ga", "N", "Ga", "N", "In", "N", "Ga", "N"], "positions_A": [[0.0, 1.864, 1.321], [0.0, 1.864, 3.303], [1.614, 0.932, 3.963], [1.614, 0.932, 0.661], [0.0, 1.864, 6.606], [0.0, 1.864, 8.588], [1.614, 0.932, 9.248], [1.614, 0.932, 5.945], [-1.614, 4.659, 1.321], [-1.614, 4.659, 3.303], [0.0, 3.727, 3.963], [0.0, 3.727, 0.661], [-1.614, 4.659, 6.606], [-1.614, 4.659, 8.588], [0.0, 3.727, 9.248], [0.0, 3.727, 5.945], [3.228, 1.864, 1.321], [3.228, 1.864, 3.303], [4.842, 0.932, 3.963], [4.842, 0.932, 0.661], [3.228, 1.864, 6.606], [3.228, 1.864, 8.588], [4.842, 0.932, 9.248], [4.842, 0.932, 5.945], [1.614, 4.659, 1.321], [1.614, 4.659, 3.303], [3.228, 3.727, 3.963], [3.228, 3.727, 0.661], [1.614, 4.659, 6.606], [1.614, 4.659, 8.588], [3.228, 3.727, 9.248], [3.228, 3.727, 5.945]]}, "structure_after_relaxing": {"cell_A": [[6.456, 0.0, 0.0], [-3.228, 5.591, 0.0], [0.0, 0.0, 10.568]], "symbols": ["In", "N", "Ga", "N", "Ga", "N", "Ga", "N", "Al", "N", "Ga", "N", "Ga", "N", "Ga", "N", "Ga", "N", "Ga", "N", "Ga", "N", "In", "N", "Ga", "N", "Ga", "N", "In", "N", "Ga", "N"], "positions_A": [[0.043, 1.866, 1.365], [0.009, 1.857, 3.476], [1.623, 0.906, 3.997], [1.716, 0.833, 0.595], [0.004, 1.881, 6.557], [0.098, 1.93, 8.53], [1.63, 0.934, 9.196], [1.619, 0.915, 5.956], [-1.601, 4.668, 1.294], [-1.613, 4.673, 3.214], [-0.034, 3.739, 3.961], [-0.04, 3.846, 0.644], [-1.621, 4.646, 6.6], [-1.623, 4.651, 8.576], [-0.007, 3.737, 9.255], [-0.109, 3.692, 5.892], [3.206, 1.852, 1.355], [3.203, 1.856, 3.314], [4.821, 0.938, 3.968], [4.75, 0.879, 0.799], [3.219, 1.887, 6.56], [3.132, 1.943, 8.51], [4.829, 0.96, 9.262], [4.832, 1.037, 5.921], [1.602, 4.641, 1.353], [1.605, 4.648, 3.336], [3.253, 3.725, 3.908], [3.269, 3.737, 0.714], [1.627, 4.635, 6.586], [1.627, 4.547, 8.693], [3.237, 3.717, 9.292], [3.34, 3.68, 5.846]]}}, "superlattice_before_relaxing": {"cell_A": [[6.456, 0.0, 0.0], [-3.228, 5.591, 0.0], [0.0, 0.0, 31.469]], "symbols": ["Ga", "N", "Ga", "N", "Al", "N", "Ga", "N", "Ga", "N", "Ga", "N", "Ga", "N", "Al", "N", "Ga", "N", "Ga", "N", "In", "N", "Ga", "N", "Al", "N", "Ga", "N", "In", "N", "Ga", "N", "Ga", "N", "Ga", "N", "Ga", "N", "Ga", "N", "Ga", "N", "Ga", "N", "Al", "N", "Ga", "N", "In", "N", "Ga", "N", "Ga", "N", "Ga", "N", "Al", "N", "Ga", "N", "Ga", "N", "Ga", "N", "Ga", "N", "Ga", "N", "Ga", "N", "In", "N", "Ga", "N", "Ga", "N", "In", "N", "Ga", "N", "In", "N", "Ga", "N", "Al", "N", "Ga", "N", "Ga", "N", "Ga", "N", "Ga", "N", "Ga", "N"], "positions_A": [[0.004, 1.872, 1.287], [0.01, 1.871, 3.222], [1.591, 0.922, 3.879], [1.602, 0.927, 0.66], [-0.008, 1.864, 6.484], [-0.006, 1.907, 8.432], [1.594, 0.927, 9.12], [1.483, 0.899, 5.844], [-1.601, 4.66, 1.286], [-1.598, 4.667, 3.227], [-0.013, 3.716, 3.868], [0.025, 3.738, 0.628], [-1.613, 4.654, 6.491], [-1.58, 4.634, 8.49], [-0.009, 3.715, 9.134], [-0.09, 3.632, 5.827], [3.22, 1.856, 1.296], [3.216, 1.853, 3.26], [4.86, 0.932, 3.829], [4.849, 0.895, 0.721], [3.237, 1.867, 6.501], [3.235, 1.869, 8.634], [4.862, 0.941, 9.181], [4.984, 1.006, 5.758], [1.598, 4.652, 1.281], [1.594, 4.652, 3.192], [3.235, 3.743, 3.811], [3.199, 3.75, 0.732], [1.614, 4.662, 6.518], [1.582, 4.641, 8.652], [3.24, 3.739, 9.192], [3.33, 3.795, 5.73], [0.004, 1.872, 11.698], [0.01, 1.871, 13.633], [1.591, 0.922, 14.29], [1.602, 0.927, 11.071], [-1.601, 4.66, 11.697], [-1.598, 4.667, 13.638], [-0.013, 3.716, 14.279], [0.025, 3.738, 11.039], [3.22, 1.856, 11.707], [3.216, 1.853, 13.671], [4.86, 0.932, 14.24], [4.849, 0.895, 11.132], [1.598, 4.652, 11.692], [1.594, 4.652, 13.603], [3.235, 3.743, 14.222], [3.199, 3.75, 11.143], [0.043, 1.866, 16.982], [0.009, 1.857, 19.092], [1.623, 0.906, 19.614], [1.716, 0.833, 16.212], [0.004, 1.881, 22.173], [0.098, 1.93, 24.147], [1.63, 0.934, 24.813], [1.619, 0.915, 21.573], [-1.601, 4.668, 16.911], [-1.613, 4.673, 18.83], [-0.034, 3.739, 19.577], [-0.04, 3.846, 16.261], [-1.621, 4.646, 22.217], [-1.623, 4.651, 24.193], [-0.007, 3.737, 24.872], [-0.109, 3.692, 21.509], [3.206, 1.852, 16.971], [3.203, 1.856, 18.93], [4.821, 0.938, 19.585], [4.75, 0.879, 16.416], [3.219, 1.887, 22.177], [3.132, 1.943, 24.127], [4.829, 0.96, 24.879], [4.832, 1.037, 21.538], [1.602, 4.641, 16.969], [1.605, 4.648, 18.952], [3.253, 3.725, 19.524], [3.269, 3.737, 16.33], [1.627, 4.635, 22.203], [1.627, 4.547, 24.309], [3.237, 3.717, 24.909], [3.34, 3.68, 21.463], [0.043, 1.866, 27.55], [0.009, 1.857, 29.661], [1.623, 0.906, 30.182], [1.716, 0.833, 26.78], [-1.601, 4.668, 27.479], [-1.613, 4.673, 29.398], [-0.034, 3.739, 30.145], [-0.04, 3.846, 26.829], [3.206, 1.852, 27.54], [3.203, 1.856, 29.499], [4.821, 0.938, 30.153], [4.75, 0.879, 26.984], [1.602, 4.641, 27.538], [1.605, 4.648, 29.52], [3.253, 3.725, 30.093], [3.269, 3.737, 26.899]]}, "superlattice_after_relaxing": {"cell_A": [[6.456, 0.0, 0.0], [-3.228, 5.591, 0.0], [0.0, 0.0, 31.469]], "symbols": ["Ga", "N", "Ga", "N", "Al", "N", "Ga", "N", "Ga", "N", "Ga", "N", "Ga", "N", "Al", "N", "Ga", "N", "Ga", "N", "In", "N", "Ga", "N", "Al", "N", "Ga", "N", "In", "N", "Ga", "N", "Ga", "N", "Ga", "N", "Ga", "N", "Ga", "N", "Ga", "N", "Ga", "N", "Al", "N", "Ga", "N", "In", "N", "Ga", "N", "Ga", "N", "Ga", "N", "Al", "N", "Ga", "N", "Ga", "N", "Ga", "N", "Ga", "N", "Ga", "N", "Ga", "N", "In", "N", "Ga", "N", "Ga", "N", "In", "N", "Ga", "N", "In", "N", "Ga", "N", "Al", "N", "Ga", "N", "Ga", "N", "Ga", "N", "Ga", "N", "Ga", "N"], "positions_A": [[-0.003, 1.865, 1.237], [0.004, 1.867, 3.191], [1.586, 0.924, 3.866], [1.622, 0.92, 0.652], [-0.012, 1.864, 6.488], [-0.008, 1.908, 8.446], [1.588, 0.927, 9.149], [1.478, 0.899, 5.84], [-1.615, 4.658, 1.276], [-1.609, 4.664, 3.221], [-0.015, 3.713, 3.852], [0.029, 3.763, 0.666], [-1.615, 4.654, 6.496], [-1.58, 4.636, 8.505], [-0.013, 3.713, 9.16], [-0.093, 3.63, 5.82], [3.221, 1.862, 1.283], [3.216, 1.858, 3.25], [4.86, 0.935, 3.825], [4.825, 0.882, 0.675], [3.23, 1.862, 6.513], [3.231, 1.865, 8.652], [4.862, 0.942, 9.204], [4.979, 1.006, 5.759], [1.607, 4.657, 1.277], [1.602, 4.653, 3.188], [3.234, 3.741, 3.824], [3.19, 3.75, 0.656], [1.606, 4.662, 6.529], [1.575, 4.641, 8.668], [3.238, 3.739, 9.202], [3.324, 3.792, 5.745], [-0.002, 1.87, 11.76], [0.002, 1.866, 13.725], [1.633, 0.915, 14.308], [1.596, 0.927, 11.11], [-1.614, 4.651, 11.733], [-1.618, 4.65, 13.678], [0.004, 3.752, 14.311], [0.021, 3.733, 11.075], [3.221, 1.866, 11.725], [3.223, 1.87, 13.68], [4.822, 0.908, 14.283], [4.85, 0.896, 11.16], [1.604, 4.648, 11.713], [1.613, 4.645, 13.62], [3.22, 3.73, 14.319], [3.196, 3.751, 11.149], [0.004, 1.857, 16.922], [0.012, 1.856, 19.046], [1.634, 0.91, 19.567], [1.71, 0.831, 16.248], [0.015, 1.881, 22.159], [0.104, 1.93, 24.141], [1.633, 0.934, 24.82], [1.626, 0.917, 21.54], [-1.601, 4.664, 16.901], [-1.606, 4.666, 18.816], [-0.022, 3.737, 19.547], [-0.029, 3.855, 16.258], [-1.615, 4.646, 22.192], [-1.618, 4.654, 24.181], [-0.005, 3.737, 24.869], [-0.099, 3.689, 21.487], [3.228, 1.846, 16.908], [3.229, 1.853, 18.883], [4.834, 0.943, 19.575], [4.745, 0.865, 16.225], [3.223, 1.885, 22.163], [3.133, 1.94, 24.122], [4.835, 0.962, 24.873], [4.84, 1.037, 21.529], [1.607, 4.661, 16.932], [1.615, 4.662, 18.921], [3.259, 3.721, 19.496], [3.261, 3.747, 16.308], [1.633, 4.633, 22.192], [1.63, 4.548, 24.305], [3.243, 3.718, 24.901], [3.343, 3.676, 21.444], [0.035, 1.873, 27.571], [-0.006, 1.864, 29.692], [1.623, 0.912, 30.178], [1.713, 0.836, 26.802], [-1.603, 4.666, 27.497], [-1.618, 4.661, 29.435], [-0.011, 3.751, 30.179], [-0.044, 3.847, 26.833], [3.211, 1.86, 27.55], [3.211, 1.866, 29.523], [4.816, 0.913, 30.175], [4.75, 0.884, 26.984], [1.604, 4.643, 27.527], [1.606, 4.646, 29.504], [3.226, 3.733, 30.141], [3.273, 3.739, 26.898]]}, "run_times": ["r²SCAN+rVV10 relaxation of the 32-atom cell in our DFT code (32 atoms): 21 s on 16 vCPUs (AMD EPYC).", "HSE06 levels of the 32-atom cell in our DFT code (32 atoms): 28 s on 16 vCPUs (AMD EPYC).", "r²SCAN+rVV10 relaxation of a random cell of 256 atoms in our DFT code, 6 runs (256 atoms): 141 to 299 s each on 32 vCPUs (AMD EPYC, Intel Xeon).", "HSE06 levels of a random cell of 256 atoms in our DFT code, 6 runs (256 atoms): 118 to 481 s each on 32 vCPUs (AMD EPYC, Intel Xeon)."]}